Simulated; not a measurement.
{"formula": "Sc5CoZn4", "space_group": "P4/mmm", "property": "orbital make-up of the electronic states", "method": {"name": "r²SCAN, with Löwdin's projections of the states", "program": "our DFT code", "known_error": "In our tests on 61 crystals, our DFT code and VASP agreed within 0.05 eV on a centre and 1 point on a share nine times in ten, but another choice of orbitals often changes a share by 10 to 60% of itself, and typically moves a centre by 0.1 eV, or by 0.3 for an early metal's d and 0.7 for a metal's p."}, "notes": ["Our DFT code projects the states on free atoms' orbitals, made orthogonal by Löwdin's method, and our own script averages over energy, so counts and shares are approximate.", "A shell's centre is the mean energy of the middle 80% of its filled states, over all its element's atoms, and its marks are the means around their 10% and 90% points. Its count includes its share of the bonds, so a formally empty shell has one too.", "In our tests against measurement (in arXiv:1505.05245 and arXiv:2007.11150), r²SCAN put the d states of Zn and Cd 1.6 to 3.2 eV too high.", "Energies are from the Fermi level, and states are counted down to −12 eV, or −17 for Sc 3d and Zn 3d. A shell may have gaps between its marks, so its centre is a mean and needn't be a level. Weight in a distant band can pull a mark far out, and the centre too.", "Densities of states are of both spins, and are converged to about 5%, except beside narrow peaks and in dips. Those at the Fermi level are averaged over about 0.1 eV, so beside a steep edge they take in its tail.", "The rest of the states lies in shells that aren't named, such as most elements' outer s, or in no orbital, as between the atoms. Most metals' empty p shells aren't projected on, so their neighbours' counts and shares take in part of that weight.", "The d shell of Sc is wide enough to take in part of the neighbours' states, so its weight in the filled states and at the Fermi level can be too high.", "The remaining notes are on the crystal's structure and ground state.", "r²SCAN puts the magnetic metals Cr, Fe and Co too low in energy beside many of their compounds, so one that has been made can seem unstable, most of all where that element is among its competing phases.", "r²SCAN can give a metal moments that are too large, or that the real one lacks, and can choose the wrong order."], "caution": "The crystal's structure or ground state is in some doubt; see the notes after the results.", "structure": {"cell": {"a": 3.283, "c": 16.633}, "sites": [["Sc", "1a", 0, 0, 0], ["Sc", "2g", 0, 0, 0.2036], ["Sc", "2g", 0, 0, 0.4097], ["Co", "1d", 0.5, 0.5, 0.5], ["Zn", "2h", 0.5, 0.5, 0.1015], ["Zn", "2h", 0.5, 0.5, 0.3064]], "relaxed_in": "r²SCAN", "starting_structure": "a calculated one from the Alexandria database"}, "values": {"filled_shells": {"Sc 3d": {"electrons_per_atom": 2.1, "centre_eV": -1.61, "lower_mark_eV": -4.4, "upper_mark_eV": -0.3}, "Co 3d": {"electrons_per_atom": 7.8, "centre_eV": -2.0, "lower_mark_eV": -3.1, "upper_mark_eV": -1.1}, "Zn 3d": {"electrons_per_atom": 9.9, "centre_eV": -7.24, "lower_mark_eV": -7.4, "upper_mark_eV": -7.1}}, "states_at_the_fermi_level_per_eV_per_atom": 0.64, "mean_states_per_eV_per_atom_in_ranges_from_the_fermi_level": {"−1.5 to 0 eV": 0.8, "−0.3 to 0 eV": 0.63, "0 to 0.3 eV": 0.75, "0 to 1.5 eV": 0.73}, "shares_at_the_fermi_level_percent": {"Sc 3d": 72, "Co 3d": 3, "Zn 3d": 1, "the rest": 24}, "states_at_the_fermi_level_per_eV_per_atom_of_its_element": {"Sc 3d": 0.92, "Co 3d": 0.18, "Zn 3d": 0.018}}, "ground_state": {"method": "r²SCAN", "program": "our DFT code", "energy_above_hull_meV_per_atom": 3, "magnetic_order": "ferromagnetic", "kind_of_order_is_decided_in_this_method": false}, "repeats": [{"of": "the analysis of the shells", "report": ["Our own script projected VASP's r²SCAN states of our DFT code's structure on free atoms' orbitals, made orthogonal by Löwdin's method, so counts and shares are approximate.", "Filled states per atom, of the shells that this analysis covers, with their centre, and in brackets their mean energies around the 10% and the 90% mark: Sc 3d, 2.1 electrons at −1.60 eV (−4.34 to −0.26); Co 3d, 7.8 electrons at −2.01 eV (−3.07 to −1.08); Zn 3d, 9.9 electrons at −7.24 eV (−7.40 to −7.07).", "Energies are from the Fermi level, and states are counted down to −12 eV, or −17 for Sc 3d and Zn 3d. A shell may have gaps between its marks, and a little weight in a distant band can pull either one far out. The d shell of Sc is wide enough to take in part of its neighbours' states, so its count can be too high."]}, {"of": "the analysis of the Fermi level", "report": ["Our own script projected VASP's r²SCAN states of our DFT code's structure on free atoms' orbitals, made orthogonal by Löwdin's method, so counts and shares are approximate.", "States at the Fermi level, per eV and per atom of each element: Sc 3d 0.916, Co 3d 0.179 and Zn 3d 0.017. So the states there are 72% Sc 3d, 3% Co 3d, 1% Zn 3d and 24% in other orbitals. The d shell of Sc is wide enough to take in part of its neighbours' states, so its share can be too high.", "All the states, of both spins, per eV and atom: 0.638 at the Fermi level. Below it they average 0.624 over 0.3 eV and 0.798 over 1.5 eV, and above it 0.756 and 0.726.", "Within 1.5 eV of the Fermi level, and averaged over about 0.1 eV, that density is highest (1.28) at the upper end of that range. It is lowest (0.44) at +0.60 eV."]}], "notes_on_the_results": {"notes": ["Within 1.5 eV of the Fermi level the density of states, per eV and atom and averaged over about 0.1 eV, is highest (1.27) at the upper end of that range. Within 1.5 eV of the Fermi level it is lowest (0.44) at +0.60 eV.", "The remaining notes are on the crystal's structure and ground state.", "The magnetic order is undecided, since the lowest states are too close to rank with confidence."]}, "run_times": {"this_property": ["Our DFT code, r²SCAN single point with density of states (10 atoms, 363 k-points, 1,600-point k-mesh for the density of states, spin-polarised): 41 s on 16 vCPUs (AMD EPYC)."]}}